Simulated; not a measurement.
{"formula": "ScNi4Sn", "space_group": "F-43m", "property": "surface energy and work function", "of": {"face": "(1 1 0)", "termination": "half a plane of Ni, with ScNi2Sn at 1.21 Å beneath it as cut"}, "method": {"name": "r²SCAN on a slab", "program": "dft", "known_error": "In our r²SCAN tests, work functions were 0.2 eV too low on average and up to 0.7 (37 faces of 16 crystals), and five elements' mean surface energies within 21% of measurement; compounds' are untested."}, "notes": ["The slab has no spin, so any moment that Ni would take up at the face is left out.", "The surface stress is rough: in our test on one face of a metal, it went from 0.8 to 1.9 N/m with the mesh and the thickness.", "The cut leaves half of one plane on each side, and a face that ends in a whole plane can have very different values.", "The cut breaks 24.2 Ni–Sn (2.83 Å), 18.2 Ni–Ni (2.42 Å), 18.2 Sc–Ni (2.83 Å) and 6.1 Sc–Sn (2.96 Å) bonds per nm², for the two new faces together.", "The slab is bare and stoichiometric. A learned potential (PET-OMat) chose its cut and starting positions, from which r²SCAN relaxed it. A reconstruction may have been missed, and no other thickness was tried.", "The values leave out spin–orbit coupling."], "structure": {"cell": {"a": 6.837}, "sites": [["Sc", "4a", 0, 0, 0], ["Ni", "16e", 0.6249, 0.6249, 0.6249], ["Sn", "4c", 0.25, 0.25, 0.25]], "relaxed_in": "r²SCAN", "starting_structure": "a measured one from the Crystallography Open Database", "slab": {"atoms": 30, "thickness_A": 12.1, "surface_cell": {"a": 4.83, "b": 6.84, "gamma": 90.0}}}, "values": {"surface_energy_J_per_m2": 1.77, "work_function_eV": 4.19, "tensile_surface_stress_averaged_over_directions_N_per_m": 1.8, "outer_atoms_move_out_from_slab_middle_A": {"Ni": -0.27}}, "ground_state": {"method": "r²SCAN", "program": "dft", "energy_above_hull_meV_per_atom": 0, "magnetic_order": "none"}, "notes_on_the_results": {"notes": ["Another cut of this face gives 1.82 J/m², as the mean of its two sides."]}, "run_times": {"this_property": ["The learned potential PET-OMat, first guess at the structure, which DFT may not use (6 atoms): 9 s on 4 vCPUs (AMD EPYC).", "The learned potential PET-OMat, screening and relaxations of candidate slabs, 3 runs (at most 112 atoms): from 44 s (1 face) to 3.9 min (7 faces) on 16 vCPUs (AMD EPYC), summing to 5.4 min.", "r²SCAN relaxation in a fixed cell, 6 runs (cell with vacuum): from 36 s (24 atoms, 64 k-points, 4 steps) to 3.2 min (48 atoms, 40 k-points, 5 steps) on 16 vCPUs, summing to 8.8 min.", "r²SCAN single point, 8 runs: from 20 s (24 atoms, 144 k-points, cell with vacuum) to 3.2 min (48 atoms, 84 k-points, cell with vacuum) on 16 vCPUs, summing to 14 min.", "r²SCAN single point, 3 runs (6 atoms): from 90 s (2,448 k-points) to 2.0 min (2,592 k-points) on 4 vCPUs (Intel Xeon), summing to 5.1 min.", "Together these used 7.9 vCPU-hours.", "These runs were for 6 cuts of its faces together."]}}